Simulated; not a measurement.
{"subject": "Diffusion of one Cr adatom on Au(100)", "series": ["Adatoms on Au(100), in which the adatom changes", "Cr adatoms on metals' fcc (100) faces, in which the substrate's metal changes"], "substrate": "The cell has Au₈₀ and one adatom, in 11.60 × 11.60 Å at 90°, and is 23.7 Å high. It was cut from the fcc crystal (a = 4.101 Å in r²SCAN+rVV10), with close-packed rows along x, and its lowest 32 atoms are held. The clean slab was relaxed in each semilocal method, also from one random shake, which found nothing lower by over 0.02 eV. No other reconstruction was tried, whatever the real face does.", "method": {"r²SCAN+rVV10": "Plane-wave PAW in the DFT code, with a cutoff of 510 eV (the middle of a smooth one), 3 × 3 k-points centred on Γ, Gaussian smearing of 0.15 eV extrapolated to zero, and a dipole correction. Spin is collinear, with a free moment. Each site and saddle is converged to 0.03 eV/Å on DFT's own forces, and each saddle's DFT curvature along its path is negative or nearly zero, unless a doubt says otherwise. Forces had an SCF tolerance of 1e-6 eV an atom, which is looser than the default. Each energy had the default, and the program's search for lower electronic states.", "PBEsol": "Converged in the same way at its own lattice constant (-0.4%), with a cutoff of 420 eV. Its points began at r²SCAN+rVV10's, and it had no search of its own for other sites or paths.", "RPBE": "Converged in the same way at its own lattice constant (+2.4%), with a cutoff of 420 eV. Its points began at r²SCAN+rVV10's, and it had no search of its own for other sites or paths.", "search": "The learned potential PET-OMat-S v1.0.0, corrected to this case's 15 r²SCAN+rVV10 points, proposed the structures. From 5 unlike places it found 1 site and traced 1 path between sites, and 2 exchanges with one surface atom, of which DFT followed the lowest if it came within about 0.6 eV of the hops. Every energy here is DFT's, but which sites a saddle joins, and the stability of each point in other directions, rest on that corrected potential.", "left_out": "The energies have no zero-point or thermal part, and no spin–orbit coupling. The cell is neutral, and the surface has no defects but those named."}, "known_errors": ["Against 87 measured barriers on flat faces, mostly of metals, r²SCAN+rVV10's median error is 26% (0.08 eV), more often too high than too low, which misses our mark of 20%. Between cases that share an adatom or a substrate and differ by over 0.1 eV, it has the right order in 169 of 186 pairs, with a mean error of 47% of the mean difference. The measurements have errors too, and those of different laboratories sometimes differ severalfold. On the 67 that all three have, the median errors are 25% in r²SCAN+rVV10, 26% in PBEsol and 19% in RPBE.", "Against 26 measured adsorption energies of metal atoms, nearly all on metals, r²SCAN+rVV10's median error is 26% (0.53 eV; always guessing the measured median gives 15%), and it binds too strongly in 21. That misses our mark of 10%.", "A harder search from other starts, begun on another potential, was made for 24 random cases of this sort. It changed none of 31 barriers by over 0.03 eV, and 2 more had a value in only one of the searches. Rearranged structures are only met by chance, and it met one over 0.1 eV below the usual search's lowest in 1 of those cases. In one its lowest site was 1.6 eV (20%) higher.", "In 15 random cases on flat metals, two more layers with a finer k-mesh and more vacuum changed barriers by a mean of 0.01 eV (2% of their mean size) and at most 0.03 eV, and adsorption energies by a mean of 0.04 eV (1% or less of their mean size) and at most 0.14 eV. In 1 case the larger cell gave no barrier. In one more the two cells' lowest sites were unlike structures, 2.8 eV apart.", "In 11 random cases on flat metals, a wider cell changed barriers by a mean of 0.01 eV (3% of their mean size) and at most 0.07 eV, and adsorption energies by a mean of 0.04 eV (1% of their mean size) and at most 0.11 eV. In one more the two cells' lowest sites were unlike structures, 1.1 eV apart."], "meanings": "An adsorption energy is from the clean slab and the free atom, and is negative where the atom binds. A barrier for hopping is the highest saddle on the lowest route that was found from the adatom's lowest site to a copy of it, less that site's energy. A structure counts as rearranged, and not as a site, if an atom of the slab has left its place, or if the adatom lies over 2 Å below where it would touch the slab from above (by covalent radii). In an exchange the adatom takes a surface atom's place, and that atom becomes the adatom. Its barrier also counts from the lowest site.", "energies_eV": {"barrier for hopping, in the easiest direction": {"r²SCAN+rVV10": 0.69, "PBEsol": 0.795, "RPBE": 0.659}, "barrier for exchange with a surface atom": {"r²SCAN+rVV10": 0.315, "PBEsol": 0.324, "RPBE": 0.152}, "adsorption energy": {"r²SCAN+rVV10": -2.96, "PBEsol": -3.208, "RPBE": -2.429}}, "agreement_between_methods": ["The barrier for hopping spans 0.136 eV among these 3 methods, or 19% of their mean size.", "The adsorption energy spans 0.779 eV among these 3 methods, or 27% of their mean size.", "Of the easiest hop and exchange, exchange is lower in r²SCAN+rVV10, PBEsol and RPBE.", "They agree on the sign of each energy that more than one of them gives."], "rates_per_second": {"about": "At 25, 100, 250 and 400 °C, for crossing one copy of that saddle from the site that its barrier counts from, by transition-state theory with no tunnelling or recrossing. Every method takes r²SCAN+rVV10's prefactors, which treat the adatom alone, on a held slab, as a quantum harmonic oscillator. The prefactors haven't been checked against measurements, and an error of 0.1 eV in a barrier changes a rate 49-fold at 25 °C and 5.6-fold at 400 °C.", "hopping, in the easiest direction": {"prefactor": "4.2e12, 4.2e12, 4.2e12, 4.2e12 (from vibrations of 4.3, 4.3 and 4.8 THz at the site, and 4.1 and 5.3 THz across the saddle)", "r²SCAN+rVV10": "9.2e0, 2.0e3, 9.4e5, 2.8e7", "PBEsol": "1.5e-1, 7.7e1, 9.1e4, 4.6e6", "RPBE": "3.1e1, 5.3e3, 1.9e6, 4.8e7", "fastest_over_slowest": "2.0e2, 69, 20, 10"}, "exchange with a surface atom": {"prefactor": "4.2e12, 4.2e12, 4.2e12, 4.2e12 (assumed to be that for hopping in the easiest direction, so these rates may be tenfold off or more)", "note": "The barrier is under 3 kT from 400 °C in RPBE. The motion is then no longer by separate hops, and the rate is only a scale.", "r²SCAN+rVV10": "2.0e7, 2.3e8, 3.8e9, 1.8e10", "PBEsol": "1.4e7, 1.8e8, 3.2e9, 1.6e10", "RPBE": "1.1e10, 3.7e10, 1.4e11, 3.0e11", "fastest_over_slowest": "8.1e2, 2.1e2, 45, 19"}}, "routes_in_r²SCAN+rVV10": {"barrier for hopping, in the easiest direction": "Routes of this height span the whole plane. On the corrected potential one of them has 1 move, of 2.9 Å, and advances by (0.0, -2.9) Å.", "barrier for exchange with a surface atom": "On the corrected potential the Au atom that is pushed out ends 4.1 Å from where the adatom was."}, "sites_and_saddles_in_r²SCAN+rVV10": {"lowest site": {"place": "a fourfold hollow", "nearest_neighbours_A": "4 Au at 2.66", "height_over_the_clean_slab's_outermost_atom_A": 1.6, "most_displaced_atom_of_the_slab": "Au, by 0.11 Å", "adatom's_Bader_charge_e": 0.82, "adatom's_Hirshfeld_moment_muB": 4.33, "cell's_moment_muB": 4.74, "change_in_the_work_function_eV": -0.49, "atoms_around_the_adatom_A": "Cr 0.00 0.00 0.00; Au 1.52 -1.52 -1.57; Au 1.52 1.53 -1.57; Au -1.53 -1.52 -1.56; Au -1.53 1.52 -1.56; Au -0.01 0.00 -3.57"}, "saddle of the hop": {"energy_over_the_lowest_site_eV": 0.69, "place": "a bridge", "nearest_neighbours_A": "2 Au at 2.57", "height_over_the_clean_slab's_outermost_atom_A": 1.98, "most_displaced_atom_of_the_slab": "Au, by 0.16 Å", "adatom's_Bader_charge_e": 0.72, "adatom's_Hirshfeld_moment_muB": 4.63, "cell's_moment_muB": 5.0, "change_in_the_work_function_eV": -0.67, "adatom's_rough_share_of_the_motion_along_the_path": 0.94, "atoms_around_the_adatom_A": "Cr 0.00 0.00 0.00; Au -1.61 0.00 -2.01; Au 1.61 0.00 -2.01; Au -1.44 -2.87 -1.94; Au -1.44 2.87 -1.94; Au 1.45 2.87 -1.94; Au 1.45 -2.87 -1.94"}, "saddle of the exchange": {"energy_over_the_lowest_site_eV": 0.315, "nearest_neighbours_A": "2 Au at 2.58, 1 Au at 2.59, 1 Au at 2.78, 1 Au at 2.97", "height_over_the_clean_slab's_outermost_atom_A": 1.1, "most_displaced_atom_of_the_slab": "Au, by 1.22 Å, with its neighbours 1 Cr at 2.58, 2 Au at 2.64, 1 Au at 2.84, 1 Au at 3.02 Å", "adatom's_Bader_charge_e": 0.88, "adatom's_Hirshfeld_moment_muB": 4.15, "cell's_moment_muB": 4.63, "change_in_the_work_function_eV": -0.22, "adatom's_rough_share_of_the_motion_along_the_path": 0.27, "atoms_around_the_adatom_A": "Cr 0.00 0.00 0.00; Au -1.80 -1.79 -0.45; Au -1.24 1.98 -1.11; Au 1.98 -1.24 -1.11; Au 1.82 1.82 -1.05; Au 0.30 0.30 -2.94; Au -2.53 0.35 -3.04; Au 0.35 -2.53 -3.04"}, "end of the exchange": {"nearest_neighbours_A": "1 Au at 2.65, 1 Au at 2.79, 2 Au at 2.84, 2 Au at 2.86, 1 Au at 2.88, 2 Au at 3.04", "height_over_the_clean_slab's_outermost_atom_A": -0.01, "most_displaced_atom_of_the_slab": "Au, by 2.59 Å, with its neighbours 1 Cr at 2.65, 2 Au at 2.71, 1 Au at 2.73 Å", "place": "in the place of the atom that it pushed out", "adatom's_Bader_charge_e": 0.97, "adatom's_Hirshfeld_moment_muB": 4.02, "cell's_moment_muB": 4.45, "change_in_the_work_function_eV": -0.1, "atoms_around_the_adatom_A": "Cr 0.00 0.00 0.00; Au -1.48 -1.48 1.63; Au 1.38 1.38 -2.00; Au 1.37 -1.49 -1.99; Au -1.49 1.37 -1.99; Au -0.05 2.86 -0.01; Au 2.86 -0.05 -0.01; Au -1.49 -1.49 -1.97; Au -3.04 0.07 0.05; Au 0.07 -3.04 0.05; Au 2.84 2.84 0.00; Au -0.05 -0.05 -4.07; Au 2.90 -2.94 0.01; Au -2.94 2.90 0.01"}}, "clean_surface": {"work_function_eV": {"r²SCAN+rVV10": 5.12, "PBEsol": 5.16, "RPBE": 4.89}, "top_layer's_d_band_centre_from_the_Fermi_level_eV": {"r²SCAN+rVV10": {"Au": -3.55}}}, "free_atom": {"moment_muB": {"r²SCAN+rVV10": 6.0, "PBEsol": 6.0, "RPBE": 6.0}}, "run_times": ["r²SCAN+rVV10 relaxation of a bulk metal in the DFT code (1 atoms): 8 s on 8 vCPUs (AMD EPYC).", "r²SCAN+rVV10 relaxation of a clean slab (80 atoms): 464 s on 16 vCPUs (AMD EPYC).", "search for sites and paths on the learned potential PET-OMat-S v1.0.0 (81 atoms): 68 s on 8 vCPUs (Intel Xeon).", "r²SCAN+rVV10 single points that steer the search in the DFT code, 4 runs (81 atoms): 19 to 21 s each on one H100.", "search for sites and paths on the learned potential PET-OMat-S v1.0.0, corrected to the DFT points so far, 2 runs (81 atoms): 138 to 200 s each on 8 vCPUs (AMD EPYC, Intel Xeon).", "r²SCAN+rVV10 points that settle a minimum, and its search for lower states, in the DFT code, 2 runs (81 atoms): 40 to 41 s each on one H100.", "r²SCAN+rVV10 points that settle a saddle, and its search for lower states, in the DFT code, 2 runs (81 atoms): 50 to 65 s each on one H100.", "r²SCAN+rVV10 single point of a clean slab, with the search for lower states, in the DFT code (80 atoms): 1,229 s on 16 vCPUs (AMD EPYC 9755).", "r²SCAN+rVV10 states of a free atom in the DFT code (1 atoms): 31 s on 8 vCPUs (AMD EPYC).", "r²SCAN+rVV10 single points for the adatom's vibrations in the DFT code, 2 runs (81 atoms): 45 to 46 s each on one H100.", "PBEsol relaxation of a bulk metal in the DFT code (1 atoms): 7 s on 8 vCPUs (AMD EPYC).", "PBEsol relaxation of a clean slab, 2 runs (80 atoms): 29 to 380 s each on 16 vCPUs (AMD EPYC, Intel Xeon).", "PBEsol single point of a clean slab, with the search for lower states, in the DFT code (80 atoms): 315 s on 16 vCPUs (Intel Xeon).", "PBEsol states of a free atom in the DFT code (1 atoms): 10 s on 8 vCPUs (AMD EPYC).", "PBEsol points that settle a minimum, and its search for lower states, in the DFT code (81 atoms): 34 s on one H100.", "PBEsol points that settle a saddle, and its search for lower states, in the DFT code, 2 runs (81 atoms): 39 to 42 s each on one H100.", "RPBE relaxation of a bulk metal in the DFT code (1 atoms): 7 s on 8 vCPUs (AMD EPYC).", "RPBE relaxation of a clean slab, 2 runs (80 atoms): 28 to 1,158 s each on 16 vCPUs (AMD EPYC, Intel Xeon).", "RPBE single point of a clean slab, with the search for lower states, in the DFT code (80 atoms): 595 s on 16 vCPUs (Intel Xeon).", "RPBE states of a free atom in the DFT code (1 atoms): 10 s on 8 vCPUs (AMD EPYC).", "RPBE points that settle a minimum, and its search for lower states, in the DFT code (81 atoms): 63 s on one H100.", "RPBE points that settle a saddle, and its search for lower states, in the DFT code, 2 runs (81 atoms): 40 to 47 s each on one H100."]}